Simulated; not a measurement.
{"formula": "CrB", "space_group": "Cmcm", "property": "surface energy and work function", "of": {"face": "(0 0 1)", "termination": "CrB, with CrB at 1.45 Å beneath it as cut"}, "method": {"name": "r²SCAN on a slab", "program": "dft", "known_error": "In our r²SCAN tests on four faces of Fe and Ni, work functions were 0.25 to 1.0 eV too low, and Fe's mean surface energy matched measurement; other magnets' are untested."}, "notes": ["The slab was started in the crystal's magnetic order, and no other was tried at the face.", "The surface stress is rough: in our test on one face of a metal, it went from 0.8 to 1.9 N/m with the mesh and the thickness.", "The moments are sizes, for each element's outermost atoms, however deep those lie. Each is within a sphere whose radius is about 0.4 of its atom's shortest bond, so a change in that bond at the face changes the value by that alone.", "The cut breaks 44.0 Cr–Cr (2.63 to 2.91 Å), 35.2 Cr–B (2.15 Å) and 8.8 B–B (1.77 Å) bonds per nm², for the two new faces together.", "The slab is bare and stoichiometric. A learned potential (PET-OMat) chose its cut and starting positions, from which r²SCAN relaxed it. A reconstruction may have been missed, and no other thickness was tried.", "The remaining notes are on the crystal's structure and ground state.", "A real form can lie above another if it is made at high pressure or temperature. DFT can also misrank two forms, as r²SCAN puts rutile above anatase, and hcp Co above bcc.", "r²SCAN puts the magnetic metals Cr, Fe and Co too low in energy beside many of their compounds, so one that has been made can seem unstable, most of all where that element is among its competing phases."], "caution": "The crystal's structure or ground state is in some doubt; see the notes after the results.", "structure": {"cell": {"a": 2.905, "b": 7.815, "c": 2.912}, "sites": [["Cr", "4c", 0, 0.1453, 0.25], ["B", "4c", 0, 0.4351, 0.25]], "relaxed_in": "r²SCAN", "starting_structure": "a measured one from the Crystallography Open Database", "slab": {"atoms": 16, "thickness_A": 11.6, "surface_cell": {"a": 2.91, "b": 4.17, "gamma": 69.6}}}, "values": {"surface_energy_J_per_m2": 3.59, "work_function_eV": 4.73, "tensile_surface_stress_averaged_over_directions_N_per_m": 2.2, "outer_atoms_move_out_from_slab_middle_A": {"B": -0.01, "Cr": 0.05}, "moment_within_spheres_of_topmost_atoms_μB": {"Cr": 2.4}, "their_moment_within_spheres_in_the_crystal_μB": {"Cr": 0.59}}, "measured": ["Measured on CrB (Cmcm): work function 3 eV (thermionic emission).", "Measured on CrB (Cmcm): work function 3.03 eV (298 K)."], "ground_state": {"method": "r²SCAN", "program": "dft", "energy_above_hull_meV_per_atom": 7, "magnetic_order": "antiferromagnetic"}, "notes_on_the_results": {"notes": ["The remaining notes are on the crystal's structure and ground state.", "The crystal lies 7 meV per atom above another structure of this formula, one from the Materials Project in space group I4_1/amd.", "DFT often gives a metal weak moments that the real one lacks, so this one's may not be real."]}, "run_times": {"this_property": ["The learned potential PET-OMat, screening and relaxations of candidate slabs, 3 runs (at most 96 atoms): from 28 s (1 face) to 1.8 min (12 faces) on 16 vCPUs, summing to 2.9 min.", "r²SCAN relaxation in a fixed cell, 3 runs (spin-polarised, cell with vacuum): from 88 s (16 atoms, 169 k-points, 5 steps) to 17 min (48 atoms, 45 k-points, 4 steps) on 16 vCPUs (AMD EPYC), summing to 22 min.", "r²SCAN relaxation in a fixed cell (48 atoms, 45 k-points, spin-polarised, cell with vacuum, 4 steps): 27 min on 32 vCPUs (AMD EPYC).", "r²SCAN relaxation in a fixed cell, with its SCF unconverged (48 atoms, 45 k-points, spin-polarised, cell with vacuum): 6.6 min on 16 vCPUs (AMD EPYC).", "r²SCAN single point, 6 runs (spin-polarised): from 51 s (16 atoms, 361 k-points, cell with vacuum) to 8.3 min (48 atoms, 91 k-points, cell with vacuum) on 16 vCPUs, summing to 17 min.", "Together these used 27 vCPU-hours.", "These runs were for 3 cuts of its faces together."]}}